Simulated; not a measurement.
{"formula": "ScZr4TiSi4", "space_group": "P4/m", "property": "magnetic moments under pressure", "method": {"name": "r²SCAN, from cells of slightly less and more volume with the shape and atoms relaxed, at 0 K", "program": "dft", "known_error": "In our tests of r²SCAN on three strongly magnetic metals, the net moment's fall with pressure was within 12% of the measured one in two of them, but three times too small in YFe₂, and in 29 crystals whose d ln m/d ln V was 1 or more, another meta-GGA found no magnetic order in half, and typically differed by a factor of two in the rest."}, "notes": ["The remaining notes are on the crystal's structure and ground state.", "r²SCAN can give a metal moments that are too large, or that the real one lacks, and can choose the wrong order."], "structure": {"cell": {"a": 6.974, "c": 3.757}, "sites": [["Sc", "1a", 0, 0, 0], ["Zr", "4k", 0.1776, 0.3323, 0.5], ["Ti", "1c", 0.5, 0.5, 0], ["Si", "4j", 0.1263, 0.6224, 0]], "relaxed_in": "r²SCAN", "starting_structure": "a calculated one, made by putting other elements into a structure from the Materials Project or the Crystallography Open Database and relaxing it with the learned potential PET-OMat"}, "values": {"log_moment_slope_with_log_volume": 2.18, "hydrostatic_bulk_modulus_GPa": 131}, "ground_state": {"method": "r²SCAN", "program": "dft", "energy_above_hull_meV_per_atom": 28, "magnetic_order": "ferrimagnetic"}, "notes_on_the_results": {"notes": ["With 2% less and more volume (steps of 0.02 in ln V), and the shape and atoms relaxed, in the same magnetic order, the pressure changes by +2.72 and −2.52 GPa, which is a bulk modulus of 131 GPa. Each 1% of volume changes a by 0.31% and c by 0.37%.", "The integral of the spin density's size, which is 0.23 μB per atom, changes by −4.80% when squeezed and by +3.91% when stretched, so d ln m/d ln V is 2.18. The net moment changes by +0.064 and −0.042 μB per formula unit."]}, "run_times": {"this_property": ["r²SCAN relaxation in a fixed cell, 7 runs (20 atoms, 256 k-points, spin-polarised): from 70 s (1 step) to 2.7 min (4 steps) on 16 vCPUs (AMD EPYC), summing to 14 min."]}}